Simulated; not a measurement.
{"formula": "YNi2Zn5", "space_group": "Immm", "property": "electric field gradients and quadrupole couplings", "method": {"name": "r²SCAN", "program": "our DFT code", "known_error": "In our tests on 74 crystals, 83 quadrupole couplings of various elements lay typically 10% from the measured ones, and within 25% four times in five, though small ones can be far off."}, "notes": ["The gradients are for atoms at rest. Vzz is the tensor's principal value of largest size. A coupling is the size of eQVzz/h, for the isotope's tabulated quadrupole moment Q (Stone, IAEA, INDC(NDS)-0833, 2021). A site's number counts its element's sites in the structure's order.", "The gradient at Ni is less sure than the known error says. In our repeats of gradients over 0.3 × 10²¹ V/m² that passed our other checks, our DFT code's and VASP's sizes differed by over a quarter at 17 of 48 sites of Ni and 12 of 44 of Ir, against 4% of all others."], "caution": "Some of these results are doubtful; see the notes after them.", "values": {"sites": {"Y": {"Vzz_1e21_V_per_m2": 9.82, "asymmetry": 0.38}, "Ni": {"Vzz_1e21_V_per_m2": -1.41, "asymmetry": 0.74, "isotope": "61Ni", "quadrupole_coupling_size_MHz": 5.53, "highest_NQR_line_MHz": 3.01}, "Zn1": {"Vzz_1e21_V_per_m2": -8.07, "asymmetry": 0.06, "Vzz_axis": "along c (towards a neighbouring Ni)", "isotope": "67Zn", "quadrupole_coupling_size_MHz": 23.8, "highest_NQR_line_MHz": 7.14}, "Zn2": {"Vzz_1e21_V_per_m2": -4.41, "asymmetry": 0.67, "Vzz_axis": "towards a neighbouring Zn", "isotope": "67Zn", "quadrupole_coupling_size_MHz": 13.0, "highest_NQR_line_MHz": 3.64}}}, "structure": {"cell": {"a": 3.75, "b": 7.119, "c": 9.245}, "sites": [["Y", "2a", 0, 0, 0], ["Ni", "4j", 0.5, 0, 0.2429], ["Zn", "2d", 0.5, 0, 0.5], ["Zn", "8l", 0, 0.186, 0.3461]], "relaxed_in": "r²SCAN", "starting_structure": "a calculated one from the Alexandria database"}, "ground_state": {"method": "r²SCAN", "program": "our DFT code", "energy_above_hull_meV_per_atom": 85, "magnetic_order": "none"}, "notes_on_the_results": {"notes": ["At Y and Ni, a coarser mesh of k-points may change the gradient by up to a quarter, or by 0.04 × 10²¹ V/m² where it is small."]}, "run_times": {"this_property": ["Our DFT code, r²SCAN single point with electric field gradients, 2 runs (8 atoms): 15 s (1,728 k-points) and 29 s (3,645 k-points) on 16 vCPUs (AMD EPYC)."]}}